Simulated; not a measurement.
{"formula": "Sr4Sb2O", "space_group": "I4/mmm", "property": "Seebeck coefficient against doping and temperature", "of": {"carriers": "electrons"}, "method": {"name": "Boltzmann equation at a constant relaxation time, on r²SCAN's bands with spin–orbit coupling and without rVV10", "program": "The DFT code and BoltzTraP2 26.3.1", "known_error": "In our only tests with gaps over 1 eV in r²SCAN, on three oxides and TiCoSb, whose gaps reach 2.2 eV, it fell short of all 14 measured coefficients, typically by a third. Our checks add no k-points between the lines that a note describes, so a value can occasionally be off by several times what they show, above all where many bands cross near an edge, as in a supercell."}, "notes": ["Each mass is that of one parabolic band with as many electrons and the same conductivity or Seebeck coefficient.", "The values without an axis are for grains of all orientations side by side.", "While one sign of carrier conducts, the coefficient depends on how the relaxation time changes with energy, and not on its length. The second set of values has scattering in proportion to the density of states, which in doped crystals missed measurements by more, nearly always falling short, and sometimes had the wrong sign.", "Doping only moves the Fermi level in the static crystal's bands, which is crude at 10²¹ per cm³. Phonon drag and polarons are left out, and whether the crystal can be so doped or so heated isn't calculated.", "The remaining notes are on the crystal's structure and ground state.", "The gap in r²SCAN+rVV10 is typically 20 to 30% too narrow, by our tests.", "With spin–orbit coupling a gap in r²SCAN+rVV10 is usually too narrow, so it needn't be nearer the real one than the gap without."], "caution": "Some of these results are doubtful; see the notes after them.", "structure": {"cell": {"a": 4.957, "c": 17.214}, "sites": [["Sr", "4c", 0, 0.5, 0], ["Sr", "4e", 0, 0, 0.1682], ["Sb", "4e", 0, 0, 0.362], ["O", "2a", 0, 0, 0]], "relaxed_in": "r²SCAN+rVV10", "starting_structure": "a guess, made by putting other elements into another crystal's structure, and relaxing or resizing it with learned potentials"}, "values": {"net_doping_per_cm3": [1e+18, 1e+19, 1e+20, 1e+21], "seebeck_coefficient_microvolt_per_K": {"300 K": [-340, -158, -47, null], "600 K": [-434, -243, -93, null], "900 K": [-495, -302, -137, null]}, "seebeck_coefficient_with_scattering_by_density_of_states_microvolt_per_K": {"300 K": [-290, -114, -17, null], "600 K": [-376, -186, -40, null], "900 K": [-428, -234, -66, null]}, "seebeck_coefficient_by_axis_microvolt_per_K": {"a": {"300 K": [-339, -157, -47, null], "600 K": [-434, -242, -93, null], "900 K": [-495, -301, -137, null]}, "c": {"300 K": [-347, -165, -52, null], "600 K": [-443, -251, -94, null], "900 K": [-500, -306, -134, null]}}, "conductivity_over_relaxation_time_1e18_per_ohm_m_s": {"300 K": [0.11, 1.0, 8.1, null], "600 K": [0.095, 0.93, 7.7, null], "900 K": [0.085, 0.83, 7.1, null]}, "conductivity_over_relaxation_time_by_axis_1e18_per_ohm_m_s": {"a": {"300 K": [0.14, 1.4, 11, null], "600 K": [0.13, 1.2, 10, null], "900 K": [0.11, 1.1, 9.5, null]}, "c": {"300 K": [0.032, 0.31, 2.8, null], "600 K": [0.03, 0.3, 2.7, null], "900 K": [0.028, 0.28, 2.4, null]}}, "undoped_seebeck_coefficient_microvolt_per_K": {"600 K": -319, "900 K": -232}, "undoped_seebeck_coefficient_with_scattering_by_density_of_states_microvolt_per_K": {"600 K": -797, "900 K": -558}, "undoped_seebeck_coefficient_by_axis_microvolt_per_K": {"a": {"600 K": -344, "900 K": -249}, "c": {"600 K": -134, "900 K": -115}}, "undoped_conductivity_over_relaxation_time_1e18_per_ohm_m_s": {"600 K": 5.1e-05, "900 K": 0.0039}, "undoped_conductivity_over_relaxation_time_by_axis_1e18_per_ohm_m_s": {"a": {"600 K": 6.7e-05, "900 K": 0.0051}, "c": {"600 K": 1.8e-05, "900 K": 0.0014}}, "undoped_carriers_of_each_sign_per_cm3": {"600 K": 350000000000000.0, "900 K": 3.1e+16}, "fermi_level_above_the_conduction_band_bottom_eV": {"300 K": [-0.04, 0.04, 0.22, null], "600 K": [-0.13, 0.0, 0.2, null], "900 K": [-0.25, -0.07, 0.18, null]}, "conductivity_mass_in_electron_masses": {"300 K": [0.26, 0.28, 0.35, null], "600 K": [0.3, 0.3, 0.36, null], "900 K": [0.33, 0.34, 0.39, null]}, "seebeck_mass_in_electron_masses": {"300 K": [0.3, 0.31, 0.34, null], "600 K": [0.32, 0.32, 0.35, null], "900 K": [0.34, 0.34, 0.39, null]}, "highest_power_factor_over_relaxation_time_1e10_W_per_m_K2_s": {"300 K": 2.6, "600 K": 7.8, "900 K": 20}, "doping_at_that_power_factor_per_cm3": {"300 K": 1e+19, "600 K": 5e+20, "900 K": 7e+20}, "seebeck_coefficient_at_that_power_factor_microvolt_per_K": {"300 K": -138, "600 K": -54, "900 K": -82}, "with_a_coefficient_of_at_least_100_microvolt_per_K": {"highest_power_factor_over_relaxation_time_1e10_W_per_m_K2_s": {"600 K": 7.0, "900 K": 14}, "doping_at_that_power_factor_per_cm3": {"600 K": 4e+19, "900 K": 2e+20}, "seebeck_coefficient_at_that_power_factor_microvolt_per_K": {"600 K": -136, "900 K": -101}}, "gap_of_these_bands_eV": 1.15}, "ground_state": {"method": "r²SCAN+rVV10", "program": "dft", "energy_above_hull_meV_per_atom": 0, "magnetic_order": "none"}, "notes_on_the_results": {"notes": ["The bands have a gap of 1.15 eV, against a gap of 1.32 eV without spin–orbit coupling.", "Within 0.3 eV of their bottom, the conduction bands have minima at the zone-boundary point k = (0, 0, 1) (one valley). Here k is in the reciprocal axes of the conventional cell. Valleys with a barrier of under 15 meV between them count as one. Where two bands cross, the interpolation can make the crossing look like a valley.", "The sums count the calculated bands' states within 1.2 eV of the band edges, with BoltzTraP2's limit on the Fermi function's argument (fd._FD_XMAX) set to 60. For the second set, our script finds the mean squared velocity at each energy in bins of 0.005 meV, on up to eight randomly shifted k-meshes.", "BoltzTraP2 interpolated the bands from 194 k-points that symmetry leaves distinct, and misses further points near the edges by about 1 meV. The crystal's lattice planes lie up to 8.6 Å apart, so each k-point near a band edge was put on a line of 12 across the zone, at right angles to those planes. As a check, the sums were repeated with lines of half as many, and with a Fourier series that is smoother from one line to the next, each time with other random shifts. That changes the given tables of Seebeck coefficients and conductivities by 2% or less, with a coefficient's size taken as at least 86 μV/K and at most 500.", "The undoped values hang on the gap, and the coefficient above all on the assumption that electrons and holes have the same relaxation time. At 600 and 900 K they hold only for a perfect crystal, since a real one's defects can outnumber so few carriers. At 300 K so few carriers cross the gap that they aren't given.", "A null Seebeck coefficient at one doping is where the Fermi level would lie over 0.5 eV beyond the gap, which wasn't calculated.", "The highest power factor is sought among the dopings of 10¹⁷ to 10²¹ per cm³ that give the coefficient the carriers' own sign, and leave the Fermi level within 0.5 eV of the gap. At 600 and 900 K it is still rising at one of those limits. At 600 and 900 K its coefficient is under 100 μV/K in size, so the carriers' own conduction of heat would leave a poor thermoelectric.", "The remaining notes are on the crystal's structure and ground state.", "The crystal's relaxation began in space group I4mm with 7 atoms in the primitive cell, and ended within 0.03 Å of the higher symmetry of space group I4/mmm."]}, "run_times": {"this_property": ["r²SCAN single point, 2 runs (7 atoms): 10 s (75 k-points) and 18 s (243 k-points) on 4 vCPUs (AMD EPYC).", "r²SCAN single point with band energies, 4 runs (7 atoms, 75 k-points): from 7 s (bands at 13 k-points) to 19 s (bands at 50 k-points) on 4 vCPUs (AMD EPYC), summing to 45 s.", "r²SCAN+SOC single point with band energies, 3 runs (7 atoms, 75 k-points): from 12 s (bands at 30 k-points) to 15 s (bands at 38 k-points) on 16 vCPUs (AMD EPYC), summing to 41 s.", "r²SCAN+SOC single point with band energies (7 atoms, 75 k-points, bands at 113 k-points): 3.4 min on 4 vCPUs (Intel Xeon).", "BoltzTraP2, band interpolation and Boltzmann transport, 3 runs (7 atoms, 18 bands): from 17 s to 21 s (both of those: 194 irreducible k-points) on 4 vCPUs (AMD EPYC), summing to 56 s.", "BoltzTraP2, band interpolation and search for valleys (7 atoms, 18 bands, 87 irreducible k-points): 2 s on 4 vCPUs (Intel Xeon).", "Together these used 33 vCPU-minutes."]}}